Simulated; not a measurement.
{"film": "amorphous InGaZnO₄ of low density (5.53 g/cm³)", "defect": "an oxygen vacancy", "method": "Plane-wave PAW DFT in VASP 6.6.1, with the potentials In_d, Ga_d_GW, Zn, O and H, at 450 eV, in a periodic amorphous cell of about 72 metal atoms, made self-consistent at the one k-point (¼, ¼, ¼). Each run begins with a rough one in PBEsol, which in a charged cell gives a BRMIX warning, as it starts from neutral atoms. Every run is a single point at a structure that r²SCAN relaxed in our DFT code, in a cell that a learned potential had quenched. A defect's structure is a minimum from a search about one site. It needn't be the lowest there, nor its charge the stable one. The cell has one defect for about 100 O, and a uniform background cancels any charge. Its O are matched to the perfect film's by the least movement, which also names any vacant site, and a distance from the defect is from the nearest of that site and its H. r²SCAN and LAK are meta-GGAs, and HSE06 is a screened hybrid. A quadrupole coupling, as NMR sees it, is C_Q = eQV_zz/h, where V_zz is the largest principal value in size of the electric field gradient at the nucleus, with the atoms at rest and no spin. η is that tensor's asymmetry, from 0 to 1, and near 1 the sign of C_Q means little. Q is 2.85783 for ²H, −25.58 for ¹⁷O, 772 for ¹¹⁵In, 107 for ⁷¹Ga and 122 for ⁶⁷Zn, in mb (Pyykkö, Mol. Phys. 116, 1328, 2018), the last good to 8%. The cores are frozen, so their polarisation is left out. The atoms described are any H, any hydroxyl's O, the nearest metal to any H on metal and, where electrons are trapped, the nearby metal or pair of metals whose spheres gain most s electrons in r²SCAN. Beside an H, those must also match the metals that hold the electrons in our DFT code. If that leaves no O or no metal, the most changed one is added, which is that within 4 Å whose 1s level the defect moves most, up or down. In, Ga and Zn count as bonded to O within 2.65, 2.35 and 2.5 Å, and to H within 2.45, 2.2 and 2.25, and H to O within 1.3.", "film's_making": "The film is modelled by 8 cubic, periodic and stoichiometric cells of 168 atoms, with no surface and no hydrogen of their own. A learned potential cooled each from a melt, at 10 K/ps from 1,900 to 700 K, in a swollen box that it then released, which left it less dense, with wider voids. r²SCAN relaxed the cells to zero pressure, though a cube keeps a shear stress of about 1 GPa, and aged them: it put a vacancy (neutral, and +2) or a proton at each O, or a hydride beside each metal atom, relaxed, undid that and relaxed again, and kept any form that was over 0.04 eV lower with no O–O or metal–metal bond. A wider search can still find lower ones. A sputtered or ALD film isn't made so, and its structure may differ.", "known_errors": "Against PySCF's r²SCAN with all electrons in 11 small molecules, the gradients at In, Ga and Zn were on average 10 to 12% too small with the usual potentials, and 2 to 4% with semicore ones, which free the next s and p shells. With either they were about 4% too small at O, and 3% too large at H. In four cells of amorphous InGaZnO₄, semicore potentials raised In's by 10%, Ga's by 9% and Zn's by 4%. No value here is corrected for that. In five defects' cells with the usual potentials, a cutoff of 600 eV or four k-points moved an element's in r²SCAN by under 1% on average. No larger cell was tried, and no second code has repeated a film.", "lab_check": "Against seven measured couplings of Zn, Ga and O in crystalline oxides and hydroxides, r²SCAN's median miss was 20%, which misses our bar of 15%, LAK's 20% and HSE06's 18%. r²SCAN's were 20 to 26% too small at three Ga, 43% at the one Zn, and up to 17% too large at three O. With semicore potentials, which we tried afterwards, its median miss was 18%. We found none at In or H, or in a film.", "series": "Quadrupole couplings: oxygen vacancies in amorphous InGaZnO₄ of low density (5.53 g/cm³)", "cell": {"name": "cell 6, site 156", "atoms_with_no_defect": "In24 Ga24 Zn24 O96", "side_Å": 13.27, "film's_density_g/cm³": 5.53}, "charge": "+2", "metals_about_the_vacant_site_in_the_perfect_film": "In3Zn", "atoms_within_4_Å_of_the_defect_or_described_below,_by_their_numbers_in_this_cell,_xyz_in_Å": "the vacant site: 0.00 0.00 0.00; O 131: -1.02 1.14 -0.73; In 23: 1.00 1.67 -1.09; In 22: -0.61 -1.63 1.67; O 133: -0.49 -2.54 -0.16; O 101: 1.48 2.09 0.85; In 5: -2.48 1.05 0.77; O 107: -2.59 -0.95 1.28; O 117: 0.38 -0.51 3.02; O 94: 1.87 -2.27 1.08; In 19: 1.68 1.08 2.62; O 113: 2.96 0.87 -1.54; Zn 61: 2.67 -2.19 -0.63; Zn 58: -1.67 2.20 -2.19; Ga 47: -1.96 -2.66 -1.24; O 85: 0.24 2.35 -2.95; O 137: 3.32 0.09 1.82; O 162: -3.04 -1.33 -1.97; O 142: -2.13 2.63 1.91; O 73: 2.03 -2.15 -2.53; O 95: -0.67 -0.93 -3.78", "about_this_form": ["The film doesn't go back once this defect is undone, so its changes include a lasting rearrangement."], "nuclei": [{"nucleus": "¹⁷O of atom 142", "is": "the most changed O within 4 Å", "neighbours_(and_how_many_O_each_metal_has)": "Ga at 1.78 Å (4 O), In at 1.98 Å (4 O)", "from_the_defect_Å": 3.89, "in_the_perfect_film": "Ga at 1.86 Å (4 O), In at 2.10 Å (4 O), In at 2.14 Å (5 O)", "moved_from_there_Å": 0.88, "in_the_perfect_film_in_r²SCAN": {"C_Q_MHz": 4.78, "η": 0.49}, "C_Q_MHz": {"r²SCAN": -5.66, "LAK": -5.2, "HSE06": -5.97}, "η": {"r²SCAN": 0.76, "LAK": 0.73, "HSE06": 0.75}}, {"nucleus": "¹¹⁵In of atom 22", "is": "the most changed metal within 4 Å", "neighbours": "O at 2.02, 2.05, 2.13, 2.14 and 2.62 Å; nearest metal Zn at 3.08 Å", "from_the_defect_Å": 2.41, "in_the_perfect_film": "O at 2.06, 2.07, 2.16, 2.17, 2.30 and 2.40 Å; nearest metal Zn at 2.86 Å", "moved_from_there_Å": 0.09, "in_the_perfect_film_in_r²SCAN": {"C_Q_MHz": 206, "η": 0.82}, "C_Q_MHz": {"r²SCAN": -344, "LAK": -341, "HSE06": -367}, "η": {"r²SCAN": 0.31, "LAK": 0.3, "HSE06": 0.32}}], "other_atoms_within_4_Å": {"columns": "the atom (and its neighbours), its distance from the defect in Å, C_Q in MHz in the perfect film in r²SCAN, the same here in r²SCAN, LAK and HSE06, and η here in r²SCAN", "rows": ["O 131 (In2Zn) 1.69 2.01 5.26 4.90 5.47 0.74", "In 23 (5 O, was 6 O) 2.23 214 380 373 399 0.40", "O 133 (InGaZn, was InGaZn2) 2.59 -3.68 4.50 4.19 4.66 0.82", "O 101 (In3, was In3Zn) 2.70 -2.94 5.37 5.03 5.62 0.47", "In 5 (4 O, was 5 O) 2.80 -310 -312 -306 -333 0.57", "O 107 (In2Zn) 3.04 4.80 4.59 4.15 4.86 0.55", "O 117 (In2Zn) 3.09 5.38 5.52 5.13 5.70 0.67", "O 94 (InGaZn2) 3.13 -3.70 4.25 3.95 4.42 0.36", "In 19 (4 O) 3.29 -127 288 283 304 0.85", "O 113 (In2Zn2) 3.44 1.47 -1.15 -1.21 -1.16 0.93", "Zn 61 (4 O) 3.51 -21.9 29.5 30.3 30.3 0.65", "Zn 58 (4 O) 3.52 31.0 -21.1 -21.3 -22.4 0.91", "Ga 47 (4 O) 3.53 -13.5 -14.0 -14.1 -14.6 0.31", "O 85 (In3Zn) 3.78 2.01 2.55 2.43 2.70 0.53", "O 137 (InGaZn, was Ga2Zn) 3.78 4.76 5.88 5.48 6.11 0.06", "O 162 (InGa2) 3.86 5.63 6.40 5.93 6.67 0.10", "O 73 (InGaZn2) 3.89 2.70 4.09 3.88 4.24 0.56", "O 95 (In2Ga) 3.95 4.91 5.19 4.64 5.51 0.10"]}, "run_times": ["r²SCAN ground state, with core levels and field gradients, in VASP, 2 runs (167 to 168 atoms): 847 to 947 s each on 16 vCPUs (AMD EPYC, Intel Xeon).", "LAK ground state, with core levels and field gradients, in VASP (167 atoms): 936 s on 16 vCPUs (AMD EPYC).", "HSE06 ground state, with core levels and field gradients, in VASP (167 atoms): 2,782 s on 16 vCPUs (AMD EPYC)."]}